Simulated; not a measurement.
{"formula": "KGdP4O12", "space_group": "C2/c", "property": "orbital make-up of the electronic states", "method": {"name": "r²SCAN, with Löwdin's projections of the states", "program": "our DFT code", "known_error": "In our tests on 61 crystals, our DFT code and VASP agreed within 0.05 eV on a centre and 1 point on a share nine times in ten, but another choice of orbitals often changes a share by 10 to 60% of itself, and typically moves a centre by 0.1 eV, or by 0.3 for an early metal's d and 0.7 for a metal's p."}, "notes": ["Our DFT code projects the states on free atoms' orbitals, made orthogonal by Löwdin's method, and our own script averages over energy, so counts and shares are approximate.", "A shell's centre is the mean energy of the middle 80% of its filled states, over all its element's atoms, and its marks are the means around their 10% and 90% points. Its count includes its share of the bonds, so a formally empty shell has one too.", "r²SCAN puts Gd's filled 4f states about 3 eV too high, and its empty ones too low.", "Energies are from the valence-band top, and states are counted down to −12 eV, or −17 for K 3p. A shell may have gaps between its marks, so its centre is a mean and needn't be a level. Weight in a distant band can pull a mark far out, and the centre too.", "The shares of the highest filled and the lowest empty state are means over any states that are degenerate with them. Those within 0.3 eV can differ, since a flatter band nearby can outweigh that state.", "The rest of the states lies in shells that aren't named, such as most elements' outer s, or in no orbital, as between the atoms. Most metals' empty p shells aren't projected on, so their neighbours' counts and shares take in part of that weight.", "The d shell of Gd is wide enough to take in part of the neighbours' states, so its weight in the filled states can be too high.", "These states are calculated without spin–orbit coupling, which would split Gd 4f.", "The remaining notes are on the crystal's structure and ground state.", "The gap in r²SCAN is typically 20 to 30% too narrow, by our tests.", "r²SCAN can choose the wrong magnetic order, or give one to a crystal that really has none."], "caution": "Some of these results are doubtful; see the notes after them.", "values": {"filled_shells": {"K 3p": {"electrons_per_atom": 6.0, "centre_eV": -11.09, "lower_mark_eV": -11.2, "upper_mark_eV": -11.0}, "Gd 5d": {"electrons_per_atom": 1.1, "centre_eV": -3.61, "lower_mark_eV": -5.8, "upper_mark_eV": -1.1}, "Gd 4f": {"electrons_per_atom": 7.0, "centre_eV": -2.04, "lower_mark_eV": -2.4, "upper_mark_eV": -1.6}, "P 3p": {"electrons_per_atom": 1.1, "centre_eV": -5.74, "lower_mark_eV": -10.1, "upper_mark_eV": -1.9}, "O 2p": {"electrons_per_atom": 5.0, "centre_eV": -2.86, "lower_mark_eV": -7.1, "upper_mark_eV": -0.6}}, "shares_within_0.3_eV_of_the_valence_band_top_percent": {"O 2p": 96, "P 3p": 1, "the rest": 2}, "shares_within_0.3_eV_of_the_conduction_band_bottom_percent": {"Gd 4f": 98, "O 2p": 1, "the rest": 1}, "shares_of_the_highest_filled_state_percent": {"O 2p": 97, "P 3p": 1, "the rest": 2}, "shares_of_the_lowest_empty_state_percent": {"Gd 4f": 99, "the rest": 1}, "other_spins_edge_below_the_valence_band_top_eV": 0.0, "other_spins_edge_above_the_conduction_band_bottom_eV": 1.16, "top_and_bottom_have_opposite_spins": true}, "structure": {"cell": {"a": 7.847, "b": 12.37, "c": 10.522, "beta": 110.78}, "sites": [["K", "4e", 0, 0.1837, 0.25], ["Gd", "4e", 0, 0.8805, 0.25], ["P", "8f", 0.0422, 0.3285, 0.9991], ["P", "8f", 0.2179, 0.4771, 0.4399], ["O", "8f", 0.0588, 0.2429, 0.5983], ["O", "8f", 0.0688, 0.428, 0.9125], ["O", "8f", 0.0948, 0.3722, 0.4293], ["O", "8f", 0.1491, 0.0126, 0.4184], ["O", "8f", 0.2117, 0.2989, 0.1138], ["O", "8f", 0.2196, 0.0264, 0.6771]], "relaxed_in": "r²SCAN", "starting_structure": "a measured one from the Crystallography Open Database"}, "ground_state": {"method": "r²SCAN", "program": "our DFT code", "energy_above_hull_meV_per_atom": 0, "magnetic_order": "ferromagnetic", "kind_of_order_is_decided_in_this_method": false}, "notes_on_the_results": {"notes": ["What a shell has below the lowest energy that is counted, as in the 2s bands of N, O and F, is left out, so its count can be short. That limit may run through a band here, so the marks and centres of P 3p may depend on it.", "The highest energy at which K 3p holds most of the states is −11.03 eV, with no empty range between that and the next filled states.", "The remaining notes are on the crystal's structure and ground state.", "The magnetic order is undecided, since the lowest states are too close to rank with confidence."]}, "run_times": {"this_property": ["Our DFT code, r²SCAN single point with density of states (36 atoms, 48 k-points, 486-point k-mesh for the density of states, spin-polarised): 2.9 min on 16 vCPUs (AMD EPYC)."]}}